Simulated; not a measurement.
{"formula": "Zr2W2C3", "space_group": "C2/m", "property": "orbital make-up of the electronic states", "method": {"name": "r²SCAN, with Löwdin's projections of the states", "program": "our DFT code", "known_error": "In our tests on 61 crystals, our DFT code and VASP agreed within 0.05 eV on a centre and 1 point on a share nine times in ten, but another choice of orbitals often changes a share by 10 to 60% of itself, and typically moves a centre by 0.1 eV, or by 0.3 for an early metal's d and 0.7 for a metal's p."}, "notes": ["Our DFT code projects the states on free atoms' orbitals, made orthogonal by Löwdin's method, and our own script averages over energy, so counts and shares are approximate.", "A shell's centre is the mean energy of the middle 80% of its filled states, over all its element's atoms, and its marks are the means around their 10% and 90% points. Its count includes its share of the bonds, so a formally empty shell has one too.", "Energies are from the Fermi level, and states are counted down to −17 eV. A shell may have gaps between its marks, so its centre is a mean and needn't be a level. Weight in a distant band can pull a mark far out, and the centre too.", "Densities of states are of both spins, and are converged to about 5%, except beside narrow peaks and in dips. Those at the Fermi level are averaged over about 0.1 eV, so beside a steep edge they take in its tail.", "The rest of the states lies in shells that aren't named, such as most elements' outer s, or in no orbital, as between the atoms. Most metals' empty p shells aren't projected on, so their neighbours' counts and shares take in part of that weight.", "These states are calculated without spin–orbit coupling, which would split W 5d."], "structure": {"cell": {"a": 11.093, "b": 3.191, "c": 5.487, "beta": 108.83}, "sites": [["Zr", "4i", 0.3858, 0, 0.1626], ["W", "4i", 0.1485, 0, 0.3396], ["C", "2a", 0, 0, 0], ["C", "4i", 0.2476, 0, 0.749]], "relaxed_in": "r²SCAN", "starting_structure": "a calculated one from the Alexandria database"}, "values": {"filled_shells": {"Zr 4d": {"electrons_per_atom": 2.9, "centre_eV": -3.49, "lower_mark_eV": null, "upper_mark_eV": -0.8}, "W 5d": {"electrons_per_atom": 4.8, "centre_eV": -3.71, "lower_mark_eV": null, "upper_mark_eV": -0.8}, "C 2p": {"electrons_per_atom": 3.3, "centre_eV": -4.51, "lower_mark_eV": -6.4, "upper_mark_eV": -2.4}}, "states_at_the_fermi_level_per_eV_per_atom": 0.38, "mean_states_per_eV_per_atom_in_ranges_from_the_fermi_level": {"−1.5 to 0 eV": 0.32, "−0.3 to 0 eV": 0.38, "0 to 0.3 eV": 0.42, "0 to 1.5 eV": 0.34}, "shares_at_the_fermi_level_percent": {"W 5d": 53, "Zr 4d": 27, "C 2p": 15, "the rest": 5}, "states_at_the_fermi_level_per_eV_per_atom_of_its_element": {"Zr 4d": 0.36, "W 5d": 0.71, "C 2p": 0.14}}, "ground_state": {"method": "r²SCAN", "program": "our DFT code", "energy_above_hull_meV_per_atom": 37, "magnetic_order": "none"}, "notes_on_the_results": {"notes": ["Part of Zr 4d lies far down, among the s bands, which pull its lower mark down to −9.1 eV, so that isn't given as a value.", "Part of W 5d lies far down, among the s bands, which pull its lower mark down to −8.7 eV, so that isn't given as a value.", "Within 1.5 eV of the Fermi level the density of states, per eV and atom and averaged over about 0.1 eV, is highest (0.44) at the lower end of that range. Within 1.5 eV of the Fermi level it is lowest (0.16) at −1.10 eV."]}, "run_times": {"this_property": ["Our DFT code, r²SCAN single point with density of states (7 atoms, 1,008 k-points, 5,733-point k-mesh for the density of states): 33 s on 16 vCPUs (AMD EPYC)."]}}